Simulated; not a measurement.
{"formula": "Rb2CaCu3F12", "space_group": "C2/m", "property": "band gap", "method": {"name": "HSE06, without phonons or spin–orbit coupling", "program": "dft", "known_error": "In our tests HSE06 and r²SCAN disagreed on which magnets are half-metals, as on Co₂MnSi and Co₂FeSi, and we have no test of one spin's gap against measurement."}, "notes": ["HSE06 exaggerates a metal's splitting of the spins, and can make a half-metal of one that really has no such gap, or no moments.", "The calculation keeps the crystal's symmetry, so it could miss a gap that needs orbitals or charges to order, or atoms to pair.", "The remaining notes are on the crystal's structure and ground state.", "Without a U, r²SCAN can turn an insulating oxide or halide with moments into a metal.", "r²SCAN can give a metal moments that are too large, or that the real one lacks, and can choose the wrong order."], "caution": "The crystal's structure or ground state is in some doubt; see the notes after the results.", "structure": {"cell": {"a": 12.34, "b": 7.414, "c": 7.097, "beta": 123.93}, "sites": [["Rb", "4i", 0.3779, 0, 0.6029], ["Ca", "2a", 0, 0, 0], ["Cu", "2c", 0, 0, 0.5], ["Cu", "4e", 0.25, 0.25, 0], ["F", "4i", 0.1046, 0, 0.3878], ["F", "4i", 0.3052, 0, 0.0796], ["F", "8j", 0.0997, 0.1926, 0.7101], ["F", "8j", 0.1487, 0.2268, 0.1221]], "relaxed_in": "r²SCAN", "starting_structure": "a calculated one from the Alexandria database"}, "values": {"band_gap_eV": 0.0, "gap_of_one_spin_eV": 2.12}, "ground_state": {"method": "r²SCAN", "program": "dft", "energy_above_hull_meV_per_atom": 9, "band_gap_eV": 0.0, "magnetic_order": "ferrimagnetic", "kind_of_order_is_decided_in_this_method": false}, "notes_on_the_results": {"notes": ["The bands touch, cross or nearly do, so any gap is under 0.05 eV.", "The band edges aren't followed once the gap has closed, so how far the bands overlap or have crossed is unknown.", "It is a half-metal in HSE06: the majority spin has a gap of 2.12 eV, with the Fermi level about 1.9 eV above the gap's lower edge.", "In r²SCAN it isn't a half-metal.", "The remaining notes are on the crystal's structure and ground state.", "The crystal's relaxation began in space group R-3m with 18 atoms in the primitive cell, and didn't keep that symmetry.", "The magnetic order is undecided, since the lowest states are too close to rank with confidence.", "A non-collinear magnetic order, of which none was calculated, is likely to be lower.", "The ground state's Fermi level lies about 0.5 eV above a gap of about 0.5 eV, with 1 electron between them for every 18 atoms."]}, "run_times": {"this_property": ["HSE06 single point with band energies, 2 runs (18 atoms, 60 k-points, bands at 6 k-points, spin-polarised): 53 to 82 s each on 16 vCPUs.", "PBEsol+U single point, 2 runs (18 atoms, 2×2×2 k-mesh, spin-polarised): 9 to 12 s each on 4 vCPUs (Intel Xeon).", "PBEsol+U search for the lowest filling of the orbitals (18 atoms, 2×2×2 k-mesh, spin-polarised, light settings): 16 s on 4 vCPUs (Intel Xeon).", "Together these used 38 vCPU-minutes."]}}